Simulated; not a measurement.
{"conductor": "TiSi2 (C54)", "space_group": "Fddd (70)", "shape": "a free-standing wire along [010]", "atoms_in_the_bare_cut's_repeat": "Ti27Si54", "nominal_diameter_nm_at_r²SCAN's_lattice": 1.32, "series": ["The wires of TiSi2 (C54) along [010]", "Conductors' bare wires of about 1.25 nm in diameter"], "about": "The ballistic conductance counts the channels that are open along the current, with the atoms at rest. It's the most that this perfect periodic structure could pass, with ideal contacts, and isn't a resistivity: a real line conducts far less once it's longer than a mean free path, and roughness can scatter its surface's states most.", "method": "Plane-wave PAW DFT in VASP, in r²SCAN, PBEsol and RPBE, at 450 eV, with the datasets Si and Ti_pv, about 11 Å of vacuum and no dipole correction. The structure is r²SCAN's, and in PBEsol and RPBE it's scaled evenly to that method's own bulk volume, without being relaxed again. The self-consistent run, which gives the work function, has a Gaussian smearing of 0.06 eV, and k-points that span 60 Å or more. In its fixed potential we took the bands and their slopes at 24 k-points in r²SCAN, on a mesh that is 3 times as fine near the Fermi level. Our own script then continued each level linearly across its cell of that mesh, found the chemical potential at 300 K, and averaged the number of open channels over the electrons' energies. The bulk's values are calculated likewise, along the same direction. The nominal diameter and cross-section are those of a cylinder that holds the conductor's atoms at the bulk's mean volume for an atom. The excess energy is at 0 K, over as much of the bulk crystal as its atoms make. 1 fΩ m² is 10⁻¹⁵ Ω m², and one quantum is 77.5 µS.", "structure_found_by": "Of the round cuts of about this diameter through the crystal, we took the one that breaks the fewest bonds for its girth and keeps near the formula, by a count of bonds and not by DFT. It keeps r²SCAN's bulk lattice along its axis, in the shortest repeat. PBEsol relaxed all its atoms, both as cut and from a shaken start with no symmetry. The shaken one ended no lower, to within 19 meV, so r²SCAN then relaxed the other. Longer repeats and other packings weren't searched, so it needn't be the lowest form, and a real wire might reconstruct or break up. r²SCAN's relaxation has 0.1 eV of smearing, and k-points that span 40 Å or more. With those it also tried a start with parallel moments and one with mixed signs. No moment of 0.1 μB stayed that lowers the cell by 3 meV, so the final runs start with no spin.", "tests": "Our sums gave free electrons' exact conductance within 1% in one, two and three dimensions, but they can miscount at a node or a small gap, usually upwards, unless the mesh there is very fine. Several metals' bulk conductances are within about 1% of those that a second code, our DFT code, gave by another method, and CoSi's and CuAl2's within 3%. A finer mesh moved most tested bulks' by at most about 1%. In six wires, of Cu, Ru, Mo, NiAl, CoSi and NbAs, a cutoff of 600 eV, 5 Å more vacuum or denser k-points in the self-consistent run moved r²SCAN's conductance by at most 1.3%, its excess energy by 0.2% and its work function by 0.09 eV (2%). Two other settings matter more. ", "lab_check": "The conductance hasn't been checked against measurements. The work functions missed our check, on 24 clean faces of ten elements, in films of 1.5 nm or more, against Derry, Kern and Worth's recommended values (as arXiv:1902.07811 quotes them). On average r²SCAN's were 0.28 eV (5.9%) off, PBEsol's 0.20 eV (4.2%) and RPBE's 0.41 eV (8.7%), mostly too low, where our mark was 5%. Their changes between faces were 38 to 43% off, against a mark of 35%, though about 89% had the right sign.", "doubts": ["Some of these results are doubtful; see the notes after them."], "results": {"r²SCAN": {"ballistic_conductance_along": {"[010]": {"in_quanta_of_2e2_over_h": 5.46, "per_area_of_the_cross_section_per_fOhm_m2": 0.307, "the_bulk's_per_fOhm_m2": 0.594, "over_the_bulk's": 0.517, "quanta_with_the_chemical_potential_shifted_by_eV": {"-0.2": 3.97, "-0.1": 4.27, "+0.1": 5.89, "+0.2": 5.72}, "conductivity_over_the_bulk's_if_all_states_had_one_lifetime": 0.175}}, "density_of_states_at_the_chemical_potential_per_eV_and_atom_of_the_conductor": 0.425, "the_bulk's_density_of_states": 0.356, "work_function_eV": 4.06, "excess_energy_eV_per_atom": 0.51, "excess_energy_per_nominal_surface_J_m2": 1.93}, "PBEsol": {"lengths_scaled_by": 0.9958, "ballistic_conductance_along": {"[010]": {"in_quanta_of_2e2_over_h": 5.51, "per_area_of_the_cross_section_per_fOhm_m2": 0.313, "the_bulk's_per_fOhm_m2": 0.597, "over_the_bulk's": 0.524, "quanta_with_the_chemical_potential_shifted_by_eV": {"-0.2": 4.1, "-0.1": 4.12, "+0.1": 5.74, "+0.2": 5.45}, "conductivity_over_the_bulk's_if_all_states_had_one_lifetime": 0.166}}, "density_of_states_at_the_chemical_potential_per_eV_and_atom_of_the_conductor": 0.487, "the_bulk's_density_of_states": 0.38, "work_function_eV": 4.09, "excess_energy_eV_per_atom": 0.557, "excess_energy_per_nominal_surface_J_m2": 2.13}, "RPBE": {"lengths_scaled_by": 1.0101, "ballistic_conductance_along": {"[010]": {"in_quanta_of_2e2_over_h": 5.6, "per_area_of_the_cross_section_per_fOhm_m2": 0.309, "the_bulk's_per_fOhm_m2": 0.585, "over_the_bulk's": 0.528, "quanta_with_the_chemical_potential_shifted_by_eV": {"-0.2": 4.33, "-0.1": 4.5, "+0.1": 5.85, "+0.2": 5.47}, "conductivity_over_the_bulk's_if_all_states_had_one_lifetime": 0.175}}, "density_of_states_at_the_chemical_potential_per_eV_and_atom_of_the_conductor": 0.488, "the_bulk's_density_of_states": 0.397, "work_function_eV": 3.93, "excess_energy_eV_per_atom": 0.451, "excess_energy_per_nominal_surface_J_m2": 1.68}}, "agreement_on_the_conductance_per_area": {"[010]": {"range_across_methods_as_percent_of_their_mean": 2, "it_is": "below the bulk's in every method"}}, "inside_the_wire": {"about": "In r²SCAN. The shares of the conductance along [010] weigh each state by its projections on the atoms' spheres, which favour d orbitals.", "a_bond_joins_atoms_of_the_ideal_cut_within_A": 3.06, "percent_of_the_bulk's_bonds_lost": 18, "mean_change_in_a_bond's_length_percent": -0.6, "widest_distance_across_between_nuclei_A": 12.5, "percent_of_atoms_that_lost_a_bond": 56, "percent_of_the_conductance_on_those": 64}, "structure_in_r²SCAN": {"repeat_A": [[8.2338, 0.0, 0.0]], "currents'_directions": {"[010]": [1.0, 0.0, 0.0]}, "atoms_A": [["Ti", 4.109, 4.672, 9.389], ["Si", 1.323, 4.625, 9.299], ["Si", 6.908, 4.653, 9.396], ["Ti", 2.058, 5.825, 11.428], ["Si", 4.862, 5.84, 11.516], ["Si", 7.489, 5.81, 11.516], ["Ti", 0.008, 6.977, 9.389], ["Si", 5.443, 6.997, 9.396], ["Si", 2.794, 7.025, 9.299], ["Ti", 6.212, 3.409, 11.534], ["Si", 0.779, 3.493, 11.434], ["Si", 3.418, 3.456, 11.51], ["Si", 0.753, 5.844, 7.197], ["Si", 3.364, 5.805, 7.197], ["Ti", 6.175, 5.825, 7.219], ["Ti", 6.139, 8.241, 11.534], ["Si", 0.699, 8.194, 11.51], ["Si", 3.338, 8.157, 11.434], ["Ti", -0.014, 2.204, 9.416], ["Si", 5.357, 2.385, 9.344], ["Si", 2.832, 2.368, 9.385], ["Ti", 2.069, 3.411, 7.178], ["Si", 4.85, 3.486, 7.236], ["Si", 7.508, 3.456, 7.263], ["Ti", 0.05, 4.559, 13.608], ["Si", 5.457, 4.649, 13.643], ["Si", 2.833, 4.671, 13.578], ["Ti", 4.067, 7.091, 13.608], ["Si", 1.284, 6.979, 13.578], ["Si", 6.894, 7.001, 13.643], ["Si", 4.842, 8.194, 7.263], ["Si", 7.501, 8.164, 7.236], ["Ti", 2.048, 8.239, 7.178], ["Ti", 4.13, 9.446, 9.416], ["Si", 1.285, 9.282, 9.385], ["Si", 6.993, 9.265, 9.344], ["Ti", 2.117, 1.063, 11.387], ["Si", 4.675, 0.974, 11.638], ["Si", 7.842, 1.322, 11.921], ["Ti", 4.121, 2.307, 13.657], ["Si", 1.563, 2.296, 13.532], ["Si", 6.681, 2.405, 13.882], ["Ti", -0.1, 4.656, 5.098], ["Si", 5.292, 4.535, 5.103], ["Si", 2.719, 4.731, 5.025], ["Ti", 4.217, 6.993, 5.098], ["Si", 1.398, 6.918, 5.025], ["Si", 7.059, 7.115, 5.103], ["Ti", 6.145, 1.102, 7.347], ["Si", 0.484, 1.249, 7.017], ["Si", 3.496, 1.036, 7.284], ["Ti", -0.004, 9.343, 13.657], ["Si", 5.67, 9.246, 13.882], ["Si", 2.554, 9.354, 13.532], ["Ti", 2.0, 10.587, 11.387], ["Si", 4.508, 10.328, 11.921], ["Si", 7.675, 10.676, 11.638], ["Ti", 4.096, -0.034, 9.424], ["Si", 1.66, 0.243, 8.92], ["Si", 6.49, 0.37, 10.032], ["Ti", 6.175, 5.825, 15.779], ["Si", 0.755, 5.863, 15.731], ["Si", 3.363, 5.787, 15.731], ["Ti", 3.952, 2.293, 5.225], ["Si", 1.492, 2.723, 4.664], ["Si", 6.705, 2.473, 5.187], ["Ti", 6.205, 10.548, 7.347], ["Si", 0.621, 10.614, 7.284], ["Si", 3.632, 10.401, 7.017], ["Ti", 1.987, 3.509, 15.648], ["Si", 4.751, 3.663, 15.754], ["Si", 7.697, 3.71, 15.999], ["Ti", 2.131, 8.142, 15.649], ["Si", 4.654, 7.94, 15.999], ["Si", 7.6, 7.988, 15.754], ["Ti", 0.165, 9.356, 5.225], ["Si", 5.646, 9.177, 5.187], ["Si", 2.625, 8.927, 4.664], ["Ti", 0.021, 11.684, 9.424], ["Si", 5.861, 11.28, 10.032], ["Si", 2.457, 11.407, 8.92]]}, "notes_on_the_results": {"doubts": ["An atom moved by 0.9 Å from the ideal cut, so this has partly rebuilt itself, and may no longer have the named faces or the crystal's packing."]}, "run_times": ["r²SCAN relaxation of a bulk crystal, in VASP, 2 runs (6 atoms): 101 to 345 s each on 16 vCPUs (AMD EPYC).", "r²SCAN bands of a bulk crystal, in VASP (6 atoms): 865 s on 32 vCPUs (AMD EPYC).", "PBEsol relaxation of a bulk crystal, in VASP, 2 runs (6 atoms): 52 to 232 s each on 16 vCPUs (AMD EPYC).", "PBEsol bands of a bulk crystal, in VASP (6 atoms): 338 s on 32 vCPUs (Intel Xeon).", "RPBE relaxation of a bulk crystal, in VASP, 2 runs (6 atoms): 48 to 154 s each on 16 vCPUs (AMD EPYC).", "RPBE bands of a bulk crystal, in VASP (6 atoms): 447 s on 32 vCPUs (AMD EPYC).", "PBEsol relaxation of a wire, in VASP, 2 runs (81 atoms): 7,524 to 8,403 s each on 32 vCPUs (AMD EPYC).", "r²SCAN relaxation of a wire, in VASP (81 atoms): 10,236 s on 32 vCPUs (AMD EPYC).", "r²SCAN single point of a wire, in VASP, 2 runs (81 atoms): 3,492 to 6,041 s each on 32 vCPUs (AMD EPYC, Intel Xeon).", "r²SCAN bands of a wire, in VASP (81 atoms): 9,085 s on 32 vCPUs (AMD EPYC).", "r²SCAN single point of a bulk crystal, in VASP (6 atoms): 210 s on 16 vCPUs (Intel Xeon).", "PBEsol bands of a wire, in VASP (81 atoms): 4,425 s on 32 vCPUs (AMD EPYC).", "PBEsol single point of a bulk crystal, in VASP (6 atoms): 217 s on 16 vCPUs (AMD EPYC).", "RPBE bands of a wire, in VASP (81 atoms): 5,635 s on 32 vCPUs (Intel Xeon).", "RPBE single point of a bulk crystal, in VASP (6 atoms): 117 s on 16 vCPUs (AMD EPYC)."]}